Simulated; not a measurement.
{"formula": "CsErZnSe3", "space_group": "Cmcm", "property": "point defect", "of": {"defect": "Cs on Er's site"}, "method": {"name": "HSE06 supercell at one k-point, with the atoms held where r²SCAN+rVV10 left them after a search in PBEsol, and corrected for its size", "program": "VASP 6.6.1, with our DFT code for the band gap and the permittivities, and pydefect 0.10.1 for the correction", "known_error": "This sort of defect wasn't checked systematically, but donors' levels deeper than 0.1 eV were 0.3 eV from measured ones on average, and anion vacancies' 0.5 eV; it binds localised holes less deeply than our study in r²SCAN, by up to 2 eV in the widest gaps."}, "notes": ["Charges from +2 to −2 were calculated, in a supercell of 48 atoms whose images lie 10.0 Å apart. There, at one mean-value k-point, away from Γ, VASP relaxed 16 defect structures with PBEsol, and then, with r²SCAN+rVV10, the best at each charge that the defect held. A relaxation stops, often at its first step in the second functional, once it is predicted to gain under 4 meV more in the first or 8 meV in the second, and that gain is counted. One that runs out of steps may have up to 50 meV left. The size correction (after Kumagai and Oba) uses a static permittivity of 6.7 to 12.3 by axis.", "This Cs has no valence electron left to give once the defect's charge is −2, so at 0 the further holes are on the host's atoms. Only the nearest neighbours are listed, so longer bonds may be left out.", "The remaining notes are on the crystal's structure and ground state.", "Er is calculated as trivalent, with its 4f electrons held in the core, so their moment and levels are left out. Its PAW file is pslibrary's, regenerated with an added f projector that was set by agreement with VASP.", "The gap in r²SCAN+rVV10 is usually too narrow, but the 4f levels that are left out, above all Pr's and Tb's, can really lie inside a wide gap, and make the real one narrower still."], "caution": "Some of these results are doubtful; see the notes after them.", "structure": {"cell": {"a": 4.092, "b": 15.799, "c": 10.8}, "sites": [["Cs", "4c", 0, 0.2587, 0.25], ["Er", "4a", 0, 0, 0], ["Zn", "4c", 0, 0.5407, 0.25], ["Se", "4c", 0, 0.946, 0.25], ["Se", "8f", 0, 0.3817, 0.5564]], "relaxed_in": "r²SCAN+rVV10", "starting_structure": "a measured one from the Crystallography Open Database"}, "values": {"host_band_gap_eV": 3.05, "stable_charges": [0, -2], "further_charges_may_be_stable": true, "transition_levels": [{"charges": "0/-2", "above_valence_band_eV": 1.0, "below_conduction_band_eV": 2.05}]}, "ground_state": {"method": "r²SCAN+rVV10", "program": "our DFT code", "energy_above_hull_meV_per_atom": 0, "magnetic_order_without_4f_moments": "none"}, "notes_on_the_results": {"notes": ["VASP then ran HSE06 on three of the defect's structures and on the perfect cell, with the atoms held. Those are the states that were stable in r²SCAN or might become so, and the hybrid hasn't tested any other charge. The valence-band top is the perfect cell's highest level, moved by r²SCAN's step from its k-point to the true top, and the gap of 3.0 eV is HSE06's by our DFT code. The 4f electrons of Er are held in the core, so any band edge, level or trapping that they would bring is left out.", "As the Fermi level rises through the gap, the defect's charge goes from 0 to −2. (0/−2) lies 1.00 eV above the valence-band top and 2.05 eV below the conduction-band bottom. It takes more than one electron at once (negative U), and there the charge −1 lies 0.12 eV higher. No positive state was found to be stable in the gap.", "Counting from the valence-band top, the study from r²SCAN+rVV10's energies, in the same gap, has (0/−1) unsettled at 0.69 eV; (−1/−2) at 1.24 eV. That study's energy at a charge of −1 isn't plain r²SCAN's, whose self-interaction tends to spread a carrier. The trapped hole's energy is taken from its orbital, as calculated in the same structure without that carrier.", "At a charge of −2, it has 6 Se at 3.09 to 3.27 Å and 4 Zn at 3.45 to 3.50 Å, where Er had 6 Se at 2.84 Å and 4 Zn at 3.45 Å. At a charge of 0, it has 4 Se at 3.14 to 3.34 Å, 2 Zn at 3.50 to 3.64 Å and 1 Cs at 3.79 Å, where Er had 6 Se at 2.84 Å and 4 Zn at 3.45 Å (of which 2 Zn are now 3.91 to 4.17 Å away and 2 Se are now 3.89 to 4.25 Å away), and lies 1.7 Å off the site, and one Se atom has moved 1.4 Å away from the defect's site, and two Se have formed a bond of 2.44 Å.", "With self-interaction taken out, the study in r²SCAN traps a hole 1.24 eV from the valence-band top, at a charge of −1. Methods can differ by half an eV or more on such a carrier, even on one structure.", "At a charge of +1, r²SCAN+rVV10's own state would be stable. It is left out, since this method can't put a further hole's energy on the same footing as the trapped first one's, so the defect may well turn positive.", "HSE06 often makes so wide a gap too narrow, by a few tenths of an eV or, in the widest, by over 2 eV, so levels may lie further from one edge or both than is given, and one just inside the true gap may be missed."]}, "run_times": {"this_property": ["Our DFT code, r²SCAN single point, 2 runs (12 atoms): 16 s (48 k-points) and 25 s (120 k-points) on 4 vCPUs (Intel Xeon).", "Our DFT code, r²SCAN single point with band energies (12 atoms, 48 k-points, bands at 49 k-points): 9 s on 16 vCPUs (AMD EPYC).", "Our DFT code, r²SCAN single point with band energies (12 atoms, 48 k-points, bands at 8 k-points): 17 s on 4 vCPUs (Intel Xeon).", "Our DFT code, HSE06 single point with band energies (12 atoms, 48 k-points, bands at 1 k-point): 5.4 min on 16 vCPUs (Intel Xeon).", "Our DFT code, r²SCAN single point with band energies (12 atoms, 81 k-points, bands at 4 k-points): 59 s on 4 vCPUs (Intel Xeon).", "Our DFT code, r²SCAN DFPT Γ-point phonons, permittivity and Born charges with their ground state (12 atoms, 81 k-points, 768-point k-mesh for the field's response in a reduced basis): 32 min on 16 vCPUs (Intel Xeon).", "pydefect, finite-size charge corrections, 25 runs: 1 to 7 s each on 4 vCPUs (AMD EPYC), summing to 73 s.", "Its runs, timed or not, include those on the perfect crystal, and the semilocal search for the defect's structures."]}}